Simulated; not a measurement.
{"formula": "Cu", "space_group": "Fm-3m", "property": "the elastic constants, and the bulk, shear and Young's moduli", "method": {"name": "small strains, starting from the crystal as relaxed in revTPSS", "program": "VASP 6.6.1", "run_in": "revTPSS", "as_run": ["VASP strained the relaxed crystal, in revTPSS."], "in_general": "The cell is strained slightly along each independent direction, its atoms are relaxed, and the elastic constants are read from the stresses, in the ground state's own method and magnetic order. The moduli are Hill's means for a dense polycrystal at 0 K. They say how a perfect crystal gives at first, and nothing of when it yields or breaks. Our DFT code, VASP or ABINIT gives the forces and stresses, and our own scripts fit the constants to them. Outside our DFT code they also relax the atoms, and they correct VASP's stress for its cutoff."}, "notes": ["VASP strained the relaxed crystal, in revTPSS."], "caution": "Some of these results are doubtful; see the notes after them.", "values": {"bulk_modulus_in_GPa": 175, "shear_modulus_in_GPa": 65, "Young's_modulus_in_GPa": 175}, "structure": {"cell": {"a": 3.557}, "sites": [["Cu", "4a", 0, 0, 0]], "relaxed_in": "revTPSS", "starting_structure": "a measured one from the Crystallography Open Database"}, "notes_on_the_results": {"notes": ["Elastic constants in GPa (atoms relaxed under strains of about 2%): C₁₁ = 219, C₁₂ = 153, C₄₄ = 104.", "A polycrystal, by Hill's mean: bulk modulus 175 GPa, shear modulus 65.5 GPa, Young's modulus 175 GPa, Poisson's ratio 0.33. The crystal is so anisotropic that the mean is only a rough guide, since Reuss's and Voigt's bounds put the shear modulus between 55.6 and 75.4 GPa."]}, "run_times": {"this_calculation": ["The learned potential PET-OMat, finite-difference Hessian to precondition DFT's relaxation, 2 runs (1 atom): 1 s each on 4 vCPUs (Intel Xeon).", "VASP, revTPSS relaxation in a fixed cell for the elastic constants, 2 runs (1 atom, 32×32×32 k-mesh, 1 step): 83 s to 1.8 min each on 16 vCPUs (AMD EPYC).", "Together these used 51 vCPU-minutes."]}}